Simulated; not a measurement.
{"formula": "MoIrPt2", "space_group": "Pmm2", "property": "electric field gradients and quadrupole couplings", "method": {"name": "r²SCAN", "program": "dft", "known_error": "These runs use's own PAW data, which differ from the ground state's."}, "notes": ["The gradients are for atoms at rest. Vzz is the tensor's principal value of largest size. A coupling is the size of eQVzz/h, for the isotope's tabulated quadrupole moment Q (Stone, IAEA, INDC(NDS)-0833, 2021). A site's number counts its element's sites in the structure's order.", "Spin–orbit coupling is left out, which can move the gradients at and beside Ir and Pt. In our tests it moved some heavy elements' by next to nothing, and Bi's in Bi₂Se₃ by over half."], "caution": "Some of these results are doubtful; see the notes after them.", "structure": {"cell": {"a": 2.748, "b": 3.917, "c": 5.558}, "sites": [["Mo", "1a", 0, 0, 0], ["Ir", "1d", 0.5, 0.5, 0.2293], ["Pt", "1a", 0, 0, 0.4872], ["Pt", "1d", 0.5, 0.5, 0.7437]], "relaxed_in": "r²SCAN", "starting_structure": "a calculated one from the Alexandria database"}, "values": {"sites": {"Mo": {"Vzz_1e21_V_per_m2": 4.57, "asymmetry": 0.47, "isotope": "95Mo", "quadrupole_coupling_size_MHz": 2.43, "highest_NQR_line_MHz": 0.702}, "Ir": {"Vzz_1e21_V_per_m2": -3.26, "asymmetry": 0.04, "Vzz_axis": "along a (towards a neighbouring Ir)", "isotope": "191Ir", "quadrupole_coupling_size_MHz": 64.3, "highest_NQR_line_MHz": 32.2}, "Pt1": {"Vzz_1e21_V_per_m2": 6.79, "asymmetry": 0.12}, "Pt2": {"Vzz_1e21_V_per_m2": 3.19, "asymmetry": 0.77}}}, "ground_state": {"method": "r²SCAN", "program": "dft", "energy_above_hull_meV_per_atom": 84, "magnetic_order": "none"}, "notes_on_the_results": {"notes": ["By Löwdin's projections in the DFT code, Ir's d orbitals hold 7.89 electrons, and dxy + dx²−y² − (dxz + dyz)/2 − dz² is −0.02, with z along the axis of Vzz. These counts move charge from anions to cations, so they compare only between sites with like neighbours, and to about 0.03 electron. A positive imbalance makes Vzz more positive, but uneven p orbitals, which aren't counted, often outweigh it.", "The gradient at Pt1 and Pt2 is what is left of large parts that cancel.", "The gradient at Ir is less sure than the known error says.", "At Mo, Pt1 and Pt2, a coarser mesh of k-points may change the gradient by up to a quarter, or by 0.04 × 10²¹ V/m² where it is small.", "We haven't compared a gradient at Pt1 and Pt2 with measurement, so the known error doesn't cover it."]}, "run_times": {"this_property": ["r²SCAN single point with electric field gradients (4 atoms, 16,240 k-points): 73 s on 16 vCPUs (Intel Xeon).", "r²SCAN single point with electric field gradients on a coarser k-mesh as a check (4 atoms, 6,300 k-points): 3.2 min on 4 vCPUs (Intel Xeon).", "r²SCAN single point (4 atoms, 3,510 k-points): 47 s on 4 vCPUs (AMD EPYC).", "Together these used 36 vCPU-minutes."]}}